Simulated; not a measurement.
{"formula": "Sc3HfPt4", "space_group": "Pmmm", "property": "optical response and colour of a metal", "method": {"name": "r²SCAN", "program": "dft", "known_error": "In our tests on 21 metals, its reflectance near 633 nm missed the measured one by 4 percentage points in the median, but by 19 to 28 in copper, TiN and AuAl₂, and in an earlier test by 38 in VN."}, "notes": ["The spectrum is that of independent particles, without local fields or spin–orbit coupling. The free electrons' damping isn't calculated, but taken as 0.1 eV. The transitions between bands are smeared by 0.1 eV, and their lifetimes, which would smooth peaks and dips, are left out.", "A reflectance is a flat surface's at normal incidence, and the colour is that of its mirror reflection in daylight. They and ε are means over polarisations. The film is free-standing and has that mean ε, and the sunlight is AM1.5G. The sphere is far smaller than the wavelength, and a value for a range is a mean over photon energy. The dip is the lowest clear local minimum from 390 to 750 nm, and its place is only rough.", "The lowest plasmon is taken as the first energy at which ε₁ rises through zero with an ε₂ under 2, or under 5 if that zero is sharp. The strongest peak of energy loss can lie far higher."], "values": {"unscreened_plasma_energy_of_free_electrons_eV": 5.81, "least_unscreened_plasma_energy_over_polarisations_eV": 5.01, "polarisation_of_plasmon_and_onset": "along a", "lowest_plasmon_eV": 2.6, "interband_onset_eV": null, "width_of_clear_window_above_plasmon_eV": 0.0, "reflectance_percent": {"450 nm": 13, "550 nm": 52, "633 nm": 62, "650 nm": 63}, "permittivity_at_633_nm": {"ε1": -6.6, "ε2": 7.4}, "dip_in_reflectance": {"wavelength_nm": 450, "reflectance_percent": 13}, "interband_ε2": {"0.5 eV": 54, "0.75 eV": 17, "1 eV": 11, "1.25 eV": 9.9, "1.5 eV": 8.0, "2 eV": 6.6, "3 eV": 2.7, "5 eV": 19}, "plasmonic_quality_−ε1/ε2_at_633_nm": 0.89, "colour_CIELAB": {"L*": 77, "a*": -4, "b*": 45, "C*": 46}, "sunlight_absorbed_by_an_opaque_piece_percent": 35, "daylight_through_a_10_nm_film_percent": 56, "width_of_hyperbolic_range_eV": 0.0, "absorption_of_a_small_sphere_in_water_um2_per_um3": {"400 to 700 nm": 31, "700 to 1350 nm": 5.7}, "mean_interband_ε2_from_800_to_2500_nm": 15}, "structure": {"cell": {"a": 3.295, "b": 4.654, "c": 9.365}, "sites": [["Sc", "1a", 0, 0, 0], ["Sc", "2r", 0, 0.5, 0.2452], ["Hf", "1c", 0, 0, 0.5], ["Pt", "1f", 0.5, 0.5, 0], ["Pt", "1h", 0.5, 0.5, 0.5], ["Pt", "2s", 0.5, 0, 0.2607]], "relaxed_in": "r²SCAN", "starting_structure": "a calculated one from the Alexandria database"}, "ground_state": {"method": "r²SCAN", "program": "dft", "energy_above_hull_meV_per_atom": 58, "magnetic_order": "none"}, "notes_on_the_results": {"notes": ["The free electrons' plasma energy is 5.81 eV (6.8 along a, 5.5 along b and 5.0 along c). The plasmon is given for light polarised along a, where the crystal conducts best. With the transitions between bands, the lowest plasmon lies at 2.60 eV, where that polarisation's ε₁ rises through zero and ε₂, with the free electrons' part, is 2.9. With such a loss a zero counts only if its width is under a fifth of its energy, and this one's width is 0.43 eV. By axis, the lowest plasmons are: 2.60 eV along a, 2.61 eV along b and 2.61 eV along c.", "Up to 8 eV, the mean ε₂ of the transitions between bands has a local peak of 21 at 4.8 eV. For light polarised along a, the ε₂ of the transitions between bands is already over 1 at 0.3 eV, the lowest energy that is looked at, so no onset is given. It is over 1 at the plasmon, so no clear window, in which it would stay under 1, opens there.", "At 633 nm, depending on the polarisation, it reflects 61% along a, 63% along b and 61% along c, a contrast of 3 points by the unrounded values.", "Between 0.5 and 5 eV, a small sphere of it in water absorbs with its most prominent peak at 2.46 eV, where its cross-section for each volume is 57 μm² per μm³ and ε is −1.9 + 3.9i. The sphere's plasmon needs ε₁ near −3.5 and a small ε₂."]}, "run_times": {"this_property": ["r²SCAN single point with independent-particle optics (8 atoms, 420 k-points, 210-point k-mesh for the optics, 152 bands, k·p interpolation between the k-points): 2.2 min on 4 vCPUs (AMD EPYC)."]}}